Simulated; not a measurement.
{"formula": "CsK2Yb(PO4)2", "space_group": "P-3m1", "property": "refractive index and optical absorption", "method": {"name": "r²SCAN by independent particles, moved to HSE06's gap, without excitons, local fields, phonons or spin–orbit coupling", "program": "dft", "known_error": "We have no test on compounds of ytterbium, and in our tests on 54 other crystals with direct gaps over 1.2 eV, it missed the refractive index measured below the gap by 3% on average."}, "notes": ["Spin–orbit coupling, which is left out, splits a partly filled f shell, and may change the gap and this spectrum markedly.", "The onsets share the error of HSE06's gap. We have no test on such magnets, and in our tests on 44 magnetic insulators of 3d metals HSE06 missed the measured gap by 0.7 eV on average.", "The remaining notes are on the crystal's structure and ground state.", "r²SCAN binds trivalent Yb too weakly, by about 0.6 eV for each Yb atom beyond its usual error, and divalent YbCl₂ by 0.4, in our tests against measurement. It also puts Yb's filled 4f levels too high, which narrows the gap of a compound of divalent Yb or closes it.", "Beside the open 4f shell of trivalent Ce, Eu or Yb, the gap in r²SCAN usually opens at the 4f levels, and was 4 to 8 times too narrow in our tests on five oxides.", "With spin–orbit coupling a gap in r²SCAN is usually too narrow, so it needn't be nearer the real one than the gap without.", "r²SCAN can choose the wrong magnetic order, or give one to a crystal that really has none."], "caution": "Some of these results are doubtful; see the notes after them.", "values": {"refractive_index_at_long_wavelengths": 1.59, "electronic_permittivity": 2.52, "refractive_index_at_589_nm": 1.6, "birefringence_at_long_wavelengths": 0.002, "birefringence_at_589_nm": 0.002, "abbe_number": 58, "onset_of_direct_absorption_at_1_per_μm_eV": 4.4, "onset_above_band_gap_eV": 0.0, "onset_of_direct_absorption_at_10_per_μm_eV": 4.47, "direct_absorption_at_589_nm_per_μm": 0, "efficiency_of_an_ideal_solar_cell_0.5_μm_thick_by_direct_absorption_percent": 0.0}, "structure": {"cell": {"a": 5.64, "c": 7.903}, "sites": [["Cs", "1a", 0, 0, 0], ["K", "2d", "1/3", "2/3", 0.2579], ["Yb", "1b", 0, 0, 0.5], ["P", "2d", "1/3", "2/3", 0.7296], ["O", "2d", "1/3", "2/3", 0.9209], ["O", "6i", 0.1845, 0.8155, 0.6607]], "relaxed_in": "r²SCAN", "starting_structure": "a measured one from the Crystallography Open Database"}, "ground_state": {"method": "r²SCAN", "program": "dft", "energy_above_hull_meV_per_atom": 0, "magnetic_order": "ferromagnetic", "kind_of_order_is_decided_in_this_method": false}, "notes_on_the_results": {"notes": ["The shift to HSE06's gap, of 3.40 eV, is probably set by d or f levels. It would then be false for the other transitions, and this spectrum far from the real one.", "Every transition is moved up by 3.40 eV, which makes the least direct gap 4.40 eV, as in HSE06. That is also its band gap.", "The transition across r²SCAN's least direct gap, at L, is forbidden or nearly so: its Kane energy 2|p|²/m is under 0.01 eV. No transition at that point up to 3.0 eV higher has a mean Kane energy of 1 eV. But absorption is strong just above that gap, so the transition across the least direct gap doesn't describe the edge.", "The polarisations' onsets lie close together: their spread, from where one reaches 1 per μm to where all do, is 0.02 eV.", "Up to 11 eV, the mean ε₂, smoothed, has a peak of 0.71 at 4.6 eV.", "The shift exceeds the gap that it corrects, so the strength of the absorption near the edge is uncertain. Where that absorption is strong, the index is uncertain too, even at long wavelengths. In a magnet one shift for all transitions is crude, and those within an ion's own shell, which colour many such crystals, are missing. r²SCAN misplaces the f levels of Yb, so the transitions from or to them are unreliable.", "The remaining notes are on the crystal's structure and ground state.", "The magnetic order is undecided, since the lowest states are too close to rank with confidence.", "The gap depends on the order: in r²SCAN and on the same k-points, another state, with opposed spins and no net moment, has a gap that is 0.07 eV wider."]}, "run_times": {"this_property": ["HSE06 single point with band energies (14 atoms, 36 k-points, bands at 4 k-points, spin-polarised): 3.3 min on 16 vCPUs (Intel Xeon).", "r²SCAN single point with independent-particle optics, 2 runs (14 atoms, 240 k-points, spin-polarised): 27 s (1 k-point for the optics, 24 empty bands) and 2.5 min (51 empty bands) on 16 vCPUs (AMD EPYC).", "Together these used 1.7 vCPU-hours."]}}